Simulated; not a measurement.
{"formula": "Sr2PtGeN", "space_group": "P2_1/m", "property": "orbital make-up of the electronic states", "method": {"name": "r²SCAN, with Löwdin's projections of the states", "program": "our DFT code", "known_error": "In our tests on 61 crystals, our DFT code and VASP agreed within 0.05 eV on a centre and 1 point on a share nine times in ten, but another choice of orbitals often changes a share by 10 to 60% of itself, and typically moves a centre by 0.1 eV, or by 0.3 for an early metal's d and 0.7 for a metal's p."}, "notes": ["Our DFT code projects the states on free atoms' orbitals, made orthogonal by Löwdin's method, and our own script averages over energy, so counts and shares are approximate.", "A shell's centre is the mean energy of the middle 80% of its filled states, over all its element's atoms, and its marks are the means around their 10% and 90% points. Its count includes its share of the bonds, so a formally empty shell has one too.", "What a shell has below the lowest energy that is counted, as in the 2s bands of N, O and F, is left out, so its count can be short.", "Energies are from the Fermi level, and states are counted down to −12 eV, or −17 for Ge 4s. A shell may have gaps between its marks, so its centre is a mean and needn't be a level. Weight in a distant band can pull a mark far out, and the centre too.", "Densities of states are of both spins, and are converged to about 5%, except beside narrow peaks and in dips. Those at the Fermi level are averaged over about 0.1 eV, so beside a steep edge they take in its tail.", "The rest of the states lies in shells that aren't named, such as most elements' outer s, or in no orbital, as between the atoms. Most metals' empty p shells aren't projected on, so their neighbours' counts and shares take in part of that weight.", "The empty d shell of Sr is projected on for the shares, and not for the counts.", "The d shell of Sr is wide enough to take in part of the neighbours' states, so its weight at the Fermi level can be too high.", "These states are calculated without spin–orbit coupling, which would split Pt 5d."], "structure": {"cell": {"a": 6.662, "b": 4.129, "c": 9.027, "beta": 111.56}, "sites": [["Sr", "2e", 0.1775, 0.25, 0.373], ["Sr", "2e", 0.2164, 0.25, 0.9716], ["Pt", "2e", 0.6691, 0.25, 0.2913], ["Ge", "2e", 0.5157, 0.25, 0.7288], ["N", "2e", 0.8113, 0.25, 0.8341]], "relaxed_in": "r²SCAN", "starting_structure": "a calculated one from the Alexandria database"}, "values": {"filled_shells": {"Pt 5d": {"electrons_per_atom": 9.3, "centre_eV": -3.28, "lower_mark_eV": -4.7, "upper_mark_eV": -2.4}, "Ge 4s": {"electrons_per_atom": 1.4, "centre_eV": -8.82, "lower_mark_eV": -14.2, "upper_mark_eV": -2.4}, "Ge 4p": {"electrons_per_atom": 2.6, "centre_eV": -3.71, "lower_mark_eV": -5.9, "upper_mark_eV": -0.6}, "N 2p": {"electrons_per_atom": 4.5, "centre_eV": -3.06, "lower_mark_eV": -5.0, "upper_mark_eV": -1.6}}, "states_at_the_fermi_level_per_eV_per_atom": 0.37, "mean_states_per_eV_per_atom_in_ranges_from_the_fermi_level": {"−1.5 to 0 eV": 0.3, "−0.3 to 0 eV": 0.37, "0 to 0.3 eV": 0.42, "0 to 1.5 eV": 0.45}, "shares_at_the_fermi_level_percent": {"Sr 4d": 35, "Ge 4p": 17, "N 2p": 12, "Pt 5d": 10, "Ge 4s": 4, "the rest": 22}, "states_at_the_fermi_level_per_eV_per_atom_of_its_element": {"Sr 4d": 0.32, "Pt 5d": 0.18, "Ge 4s": 0.075, "Ge 4p": 0.32, "N 2p": 0.23}}, "ground_state": {"method": "r²SCAN", "program": "our DFT code", "energy_above_hull_meV_per_atom": 86, "magnetic_order": "none"}, "notes_on_the_results": {"notes": ["Within 1.5 eV of the Fermi level the density of states, per eV and atom and averaged over about 0.1 eV, is highest (0.59) at +0.85 eV. Within 1.5 eV of the Fermi level it is lowest (0.13) at the lower end of that range."]}, "run_times": {"this_property": ["Our DFT code, r²SCAN single point with density of states, 2 runs (10 atoms, 270 k-points, 1,408-point k-mesh for the density of states): 39 to 40 s each on 16 vCPUs (AMD EPYC).", "Of these, the runs added for the analysis of the shells (methods run: r²SCAN) used 10 vCPU-minutes.", "Of these, the runs added for the analysis of the Fermi level (methods run: r²SCAN) used 11 vCPU-minutes.", "A calculation may also rest on runs that weren't added for it."]}}